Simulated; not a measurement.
{"case": "Pt in place of Er at the interface of Er₃Si₅(11-21) on Si(001)", "method": "The results below are calculated by density functional theory, and not measured. Each follows the name of its functional. The learned potential PET-MAD relaxed 211 starting structures. From its lowest and undistorted sites, r²SCAN in our DFT code (PAW, 500 eV, Gaussian smearing of 0.1 eV) relaxed 18 to 0.02 eV/Å on a shifted 3×3 k-mesh, and gave the listed sites' values on 6×6. The slab has a dipole correction. Its two ends are held, at the distance that PET-MAD's relaxation or else the clean cell gave, unless r²SCAN's stress across it was over 0.3 GPa and so reset that. HSE06, also in our DFT code, ran on the whole cell at r²SCAN's structures. Its value is its difference from r²SCAN on 2×2, added to r²SCAN's. Band edges are the bulk crystal's in the same functional, placed in the cell by the potential at its atoms. For the lower density, only each region's lowest site, and any undistorted rival of a distorted one, were relaxed again by r²SCAN in a wider cell, with spin where they had it and values on 2×2. The meshes leave a change of under about 0.03 eV between the densities unresolved. Er is trivalent, with its 4f shell in the core, and PET-MAD was given Y in its place. A site has spin only where a moment is given. Nothing has spin–orbit coupling.", "check_against_measurements": "This method failed its check against measurements: r²SCAN missed 14 segregation and partition energies at silicides and germanides by 0.46 eV (root mean square), against 0.28 eV for guessing zero, though nearly all of those rest on one study each and about half weren't at equilibrium. Its shifts at the lowest site missed 22 measured changes in the effective barrier, mostly at unknown densities of dopant, by 0.26 eV, against 0.29 eV for guessing no change, and had the right sign for only 11 of the 15 that were 0.1 eV or more. No measurement tested the segregation energy from the semiconductor's interior, which site is lowest, the barriers themselves, or any value in HSE06 or at the lower density.", "numerical_checks": "In 24 cases at contacts, r²SCAN single points in VASP came within 0.08 eV of our DFT code's for one segregation energy each and any shift, and a finer k-mesh moved those by up to 0.04 eV. A longer search found no lower site for that energy but for a form of Se in Si that only a dense sheet can take. A slab thinner by a fifth moved four dopants' energies at one contact by up to 0.07 eV from the semiconductor's interior and 0.13 eV from the metal's.", "limits": "This is one ordered interface at 0 K, with one dopant atom in each cell. It has no steps, dislocations, vacancies, clusters or second phases, which can dominate a real sample, and nothing tests whether so much of the dopant would dissolve.", "interface": "Calculated figures here are r²SCAN's, unless another method is named. Er₃Si₅ (AlB₂ type with ordered vacancies, space group P-62m, with a = 6.52 and c = 4.12 Å before straining) is laid with its (11-21) face on Si(001), and its [−1 1 0 0] direction along the semiconductor's [0 1 0]. The semiconductor has r²SCAN's own lattice, and the contact is strained to fit it, by −3.7% along that direction and +3.6% across it. This orientation was picked because it fits a small cell, and needn't be the one in which a real film grows. The Si ends in a plane of 4 Si, with 1 bond between those atoms. The next plane has 2 Si, and the one over it 1 Si. At the interface, 1 Si lies off the contact's own sites, and is counted with it. The bonds from the semiconductor to the contact, up to 1.2 times the sum of the covalent radii, are 5 Si–Si of 2.31 to 2.43 Å and 4 Si–Er of 3.00 to 3.33 Å. The contact lacks 1 Si, whose site 2.0 Å over the boundary is empty. The slab has 29 Å of the semiconductor under 15 Å of the contact. The contact's far face is held on the strained crystal's sites, and is bare. Hydrogen closes every bond of the semiconductor's far face. The learned potential PET-MAD searched over where each crystal ends and how the two lie, with single atoms of Er and Si added or removed, and r²SCAN relaxed 10 of its lowest structures. The lowest of those was taken. Short anneals with that potential then found no lower arrangement of the same atoms, and in r²SCAN another is only 0.18 eV higher. Er has its 4f shell in the core, and in that search the learned potential treated it as yttrium. The search may have missed a lower structure, and kept only abrupt ones, so any mixing or further reaction of the two crystals is left out. The structure wasn't compared with a measured one.", "definitions": "The segregation energy is that of the cell with Pt on the lowest site found at the interface, less that with it on the lowest found in one side's interior, both in place of Er. It is negative where the dopant prefers the interface, which reaches from about 2.6 Å under the boundary to 3.4 Å over it. The boundary is the height at which Si, below, meets Er₃Si₅. The energies in sites count from that lowest site at the interface. Every cell is neutral and has one dopant, so in an interior too the dopants form a sheet. Its carriers can pass to the other side, 1 to 2 nm away, so that reference isn't a bulk crystal's at a set Fermi level. The shift is the doped cell's barrier for electrons less the clean cell's, from the electrostatic potential at the deep atoms of each side, so that it includes any band bending in the first 1 to 2 nm. The barrier for holes changes by as much the other way. A barrier lies between the Fermi level and a band edge of bulk Si, and is negative where the Fermi level is in that band. Pt was also tried in place of Si or as an interstitial, with DFT only where the potential put that near the lowest. Sites that replace different atoms are compared at the chemical potentials that the crystals Si and Er₃Si₅ set.", "warnings": ["HSE06 had a coarse k-mesh here, on which other contacts' shifts were up to about 0.1 eV off.", "Some of these results are doubtful; see the notes after them."], "dopant_density_in_1e14_per_cm2": 1.69, "segregation_energy_eV": {"from the interior of Er₃Si₅": {"r2SCAN": -0.45, "HSE06": -0.48}}, "electron_barrier_shift_eV": {"r2SCAN": 0.07, "HSE06": 0.08}, "lowest_site_at_the_interface": {"relaxed_in": "r2SCAN", "place": "the interface", "sort": "in place of Er", "height_over_the_boundary_A": 2.9, "neighbours": "4 Si at 2.45 to 2.53 Å and 3 Er at 2.95 to 3.49 Å", "replaces_atom": 101, "moved_off_that_site_A": 1.4}, "barriers_eV": {"r2SCAN": {"clean": {"for electrons": 0.58, "for holes": 0.2}, "doped": {"for electrons": 0.65, "for holes": 0.13}}, "HSE06": {"clean": {"for electrons": 0.77, "for holes": 0.38}, "doped": {"for electrons": 0.85, "for holes": 0.3}}}, "at_a_lower_density_in_r2SCAN": {"dopant_density_in_1e14_per_cm2": 0.42, "segregation_energy_eV": {"from the interior of Er₃Si₅": -0.44}, "electron_barrier_shift_eV": 0.03, "neighbours_at_the_interface": "4 Si at 2.44 to 2.52 Å and 4 Er at 3.02 to 3.70 Å"}, "over_all_sorts_of_site_in_r2SCAN": {"lowest_sort": {"at the interface": "in place of Si", "inside Si": "in place of Si", "inside Er₃Si₅": "in place of Si"}, "segregation_energy_eV": {"from the interior of Si": -2.05, "from the interior of Er₃Si₅": 0.18}, "electron_barrier_shift_eV": 0.0}, "sites": [{"relaxed_in": "r2SCAN", "place": "the interior of Si", "sort": "in place of Si", "height_over_the_boundary_A": -14.2, "neighbours": "4 Si at 2.35 Å", "replaces_atom": 66, "counts_as_the_interface": false, "energy_eV": {"r2SCAN": 1.25}, "raises_the_upper_ends_levels_against_the_lowers_by_eV": {"r2SCAN": 0.31}}, {"relaxed_in": "r2SCAN", "place": "the third atomic layer of Er₃Si₅", "sort": "in place of Si", "height_over_the_boundary_A": 2.4, "neighbours": "3 Si at 2.41 to 2.50 Å and 5 Er at 2.86 to 3.19 Å", "replaces_atom": 105, "counts_as_the_interface": true, "energy_eV": {"r2SCAN": -0.8, "HSE06": -0.8}, "electron_barrier_shift_eV": {"r2SCAN": 0.0, "HSE06": 0.01}}, {"relaxed_in": "r2SCAN", "place": "the third atomic layer of Er₃Si₅", "sort": "in place of Er", "height_over_the_boundary_A": 2.9, "neighbours": "5 Si at 2.38 to 3.26 Å and 3 Er at 2.70 to 3.37 Å", "replaces_atom": 99, "moved_off_that_site_A": 1.0, "largest_move_of_another_atom_A": 1.2, "counts_as_the_interface": true, "energy_eV": {"r2SCAN": 0.23}, "electron_barrier_shift_eV": {"r2SCAN": -0.21}}, {"relaxed_in": "r2SCAN", "place": "the interface", "sort": "in place of Er", "height_over_the_boundary_A": 2.9, "neighbours": "4 Si at 2.45 to 2.53 Å and 3 Er at 2.95 to 3.49 Å", "replaces_atom": 101, "moved_off_that_site_A": 1.4, "counts_as_the_interface": true, "energy_eV": {"r2SCAN": 0.0, "HSE06": 0.0}, "electron_barrier_shift_eV": {"r2SCAN": 0.07, "HSE06": 0.08}}, {"relaxed_in": "r2SCAN", "place": "the interface", "sort": "in place of Er", "height_over_the_boundary_A": 3.0, "neighbours": "5 Si at 2.41 to 2.59 Å and 3 Er at 2.75 to 3.63 Å", "replaces_atom": 99, "moved_off_that_site_A": 1.4, "counts_as_the_interface": true, "energy_eV": {"r2SCAN": 0.34}, "electron_barrier_shift_eV": {"r2SCAN": 0.06}}, {"relaxed_in": "r2SCAN", "place": "the interior of Er₃Si₅", "sort": "in place of Si", "height_over_the_boundary_A": 7.2, "neighbours": "4 Si at 2.42 to 2.60 Å and 6 Er at 2.99 to 3.46 Å", "replaces_atom": 118, "counts_as_the_interface": false, "energy_eV": {"r2SCAN": -0.98}}, {"relaxed_in": "r2SCAN", "place": "the interior of Er₃Si₅", "sort": "in place of Si", "height_over_the_boundary_A": 7.2, "neighbours": "4 Si at 2.42 to 2.59 Å and 6 Er at 3.02 to 3.48 Å", "replaces_atom": 117, "counts_as_the_interface": false, "energy_eV": {"r2SCAN": -0.94}}, {"relaxed_in": "r2SCAN", "place": "the interior of Er₃Si₅", "sort": "in place of Er", "height_over_the_boundary_A": 8.3, "neighbours": "4 Si at 2.47 to 2.49 Å and 4 Er at 2.91 to 3.60 Å", "replaces_atom": 116, "moved_off_that_site_A": 1.4, "counts_as_the_interface": false, "energy_eV": {"r2SCAN": 0.45, "HSE06": 0.48}}], "change_in_an_electrons_potential_energy": {"about": "In r²SCAN, with the dopant on that lowest site: the median over the other atoms in slices of 4 Å, against the deep atoms of Si.", "height_over_the_boundary_A": [-29, -26, -22, -18, -14, -10, -6, -2, 2, 6, 10, 14], "eV": [0.0, 0.0, 0.0, 0.0, 0.0, 0.0, 0.01, 0.05, 0.01, -0.12, -0.08, -0.07]}, "structures": {"about": "Cartesian positions in Å, both relaxed in r²SCAN. The doped one has the lowest site at the interface, and began from PET-MAD's relaxed structure. Atoms count from 1.", "cell": [[7.6993, 0.0, 0.0], [0.0, 7.6993, 0.0], [0.0, 0.0, 58.9271]], "boundary_z": 36.98, "held_atoms": [1, 2, 9, 10, 17, 18, 25, 26, 33, 34, 35, 36, 37, 38, 39, 40, 138, 139, 140, 141, 142, 143, 144, 145], "clean": ["Si 1.615 5.769 7.873", "Si 1.963 7.694 9.159", "Si 3.884 3.845 10.519", "Si 3.847 5.770 11.878", "Si 5.772 1.921 13.239", "Si 5.775 3.846 14.600", "Si 0.000 7.695 15.962", "Si 7.700 1.922 17.323", "Si 1.615 1.920 7.874", "Si 1.963 3.845 9.159", "Si 3.884 7.695 10.518", "Si 3.847 1.920 11.879", "Si 5.772 5.770 13.239", "Si 5.775 7.695 14.600", "Si 0.000 3.846 15.962", "Si 7.700 5.770 17.324", "Si 5.465 5.769 7.873", "Si 5.813 7.694 9.159", "Si 0.034 3.845 10.518", "Si 7.697 5.770 11.878", "Si 1.922 1.921 13.239", "Si 1.925 3.846 14.600", "Si 3.850 7.695 15.961", "Si 3.850 1.921 17.321", "Si 5.465 1.920 7.873", "Si 5.813 3.845 9.159", "Si 0.034 7.695 10.518", "Si 7.697 1.920 11.878", "Si 1.922 5.770 13.239", "Si 1.925 7.695 14.600", "Si 3.850 3.846 15.961", "Si 3.849 5.771 17.322", "H 0.142 5.769 7.671", "H 2.182 5.769 6.500", "H 2.180 1.920 6.500", "H 0.142 1.920 7.673", "H 3.991 5.769 7.671", "H 6.031 5.769 6.500", "H 3.992 1.920 7.669", "H 6.032 1.920 6.500", "Si 1.926 5.771 18.685", "Si 1.926 7.697 20.045", "Si 3.851 3.846 21.412", "Si 3.851 5.774 22.771", "Si 5.779 1.920 24.134", "Si 5.778 3.849 25.491", "Si 0.004 7.696 26.875", "Si 0.005 1.936 28.227", "Si 1.942 5.762 29.595", "Si 1.930 0.005 30.935", "Si 3.871 3.848 32.411", "Si 1.926 1.922 18.684", "Si 1.927 3.846 20.047", "Si 3.851 7.697 21.408", "Si 3.851 1.920 22.774", "Si 5.780 5.773 24.130", "Si 5.784 7.694 25.497", "Si 0.003 3.852 26.855", "Si 0.005 5.763 28.237", "Si 1.948 1.926 29.573", "Si 1.977 3.831 30.963", "Si 3.859 0.021 32.294", "Si 5.774 5.771 18.684", "Si 5.774 7.697 20.044", "Si 7.699 3.846 21.405", "Si 7.699 5.772 22.763", "Si 1.921 1.921 24.130", "Si 1.921 3.850 25.484", "Si 3.849 7.692 26.841", "Si 3.848 1.921 28.188", "Si 5.757 5.768 29.574", "Si 5.757 0.011 30.903", "Si 0.003 3.819 32.230", "Si 5.774 1.922 18.683", "Si 5.773 3.846 20.046", "Si 7.699 7.697 21.404", "Si 7.699 1.921 22.766", "Si 1.921 5.775 24.126", "Si 1.918 7.696 25.493", "Si 3.846 3.850 26.839", "Si 3.845 5.770 28.204", "Si 5.756 1.938 29.559", "Si 5.740 3.846 30.945", "Si 7.675 0.009 32.251", "Si 3.876 5.853 33.714", "Si 5.837 1.866 35.117", "Si 5.760 3.864 36.368", "Si 3.871 1.869 33.757", "Si 5.871 5.785 35.003", "Si 6.613 7.634 36.326", "Si 0.004 5.749 33.540", "Si 1.863 1.847 35.014", "Si 1.833 3.895 36.179", "Si 5.948 6.898 38.513", "Si 7.677 1.924 33.620", "Si 1.863 5.878 34.959", "Si 1.401 7.690 36.438", "Si 3.659 4.083 37.575", "Er 5.676 3.975 39.400", "Er 3.044 6.722 39.163", "Er 0.394 1.217 38.985", "Si 0.079 3.909 37.706", "Si 3.244 2.158 38.978", "Si 5.222 1.135 39.633", "Si 0.239 5.863 39.315", "Er 3.417 1.698 41.843", "Er 0.677 4.452 41.851", "Er 5.841 6.790 41.637", "Si 6.653 1.963 41.486", "Si 0.972 7.603 41.480", "Si 3.501 4.554 41.106", "Si 2.927 6.532 42.212", "Si 5.469 3.890 42.260", "Er 1.055 7.014 44.403", "Er 6.006 2.046 44.413", "Er 3.428 4.463 44.232", "Si 4.252 7.311 44.085", "Si 6.288 5.265 44.103", "Si 1.043 2.055 43.442", "Si 0.550 4.080 44.739", "Si 3.055 1.566 44.741", "Er 6.353 4.620 46.962", "Er 3.604 7.373 46.951", "Er 1.033 2.058 46.776", "Si 1.843 4.913 46.637", "Si 3.888 2.868 46.625", "Si 6.413 7.422 46.098", "Si 5.851 1.713 47.321", "Si 0.705 6.878 47.324", "Er 3.966 2.242 49.485", "Er 1.215 4.995 49.491", "Er 6.364 7.386 49.315", "Si 7.196 2.516 49.227", "Si 1.490 0.526 49.229", "Si 4.027 5.053 48.665", "Si 3.459 7.031 49.893", "Si 6.005 4.482 49.894", "Er 1.565 7.548 52.061", "Er 6.525 2.588 52.061", "Er 3.952 4.975 51.882", "Si 4.786 0.121 51.748", "Si 6.797 5.809 51.748", "Si 1.627 2.650 51.205", "Si 1.063 4.636 52.427", "Si 3.613 2.085 52.427"], "doped": ["Si 1.615 5.769 7.962", "Si 1.963 7.694 9.247", "Si 3.885 3.835 10.609", "Si 3.854 5.758 11.971", "Si 5.780 1.901 13.334", "Si 5.787 3.823 14.698", "Si 0.014 7.665 16.062", "Si 7.718 1.889 17.426", "Si 1.615 1.920 7.962", "Si 1.963 3.845 9.247", "Si 3.885 7.685 10.609", "Si 3.854 1.908 11.971", "Si 5.780 5.750 13.334", "Si 5.787 7.673 14.698", "Si 0.014 3.816 16.062", "Si 7.718 5.738 17.426", "Si 5.465 5.769 7.962", "Si 5.813 7.694 9.247", "Si 0.035 3.835 10.609", "Si 7.704 5.758 11.971", "Si 1.930 1.901 13.334", "Si 1.937 3.823 14.697", "Si 3.863 7.665 16.060", "Si 3.868 1.888 17.423", "Si 5.465 1.920 7.961", "Si 5.813 3.845 9.247", "Si 0.035 7.685 10.609", "Si 7.704 1.908 11.971", "Si 1.930 5.750 13.334", "Si 1.937 7.673 14.698", "Si 3.863 3.816 16.060", "Si 3.867 5.738 17.424", "H 0.142 5.769 7.759", "H 2.182 5.769 6.588", "H 2.180 1.920 6.588", "H 0.142 1.920 7.761", "H 3.991 5.769 7.760", "H 6.031 5.769 6.589", "H 3.992 1.920 7.757", "H 6.032 1.920 6.589", "Si 1.946 5.730 18.789", "Si 1.950 7.653 20.152", "Si 3.875 3.795 21.521", "Si 3.880 5.719 22.884", "Si 5.811 1.859 24.247", "Si 5.816 3.784 25.609", "Si 0.039 7.624 26.994", "Si 0.047 1.856 28.355", "Si 1.990 5.682 29.714", "Si 1.994 -0.087 31.072", "Si 3.908 3.753 32.537", "Si 1.946 1.881 18.788", "Si 1.951 3.802 20.153", "Si 3.876 7.646 21.519", "Si 3.880 1.867 22.886", "Si 5.812 5.710 24.243", "Si 5.820 7.630 25.610", "Si 0.040 3.778 26.982", "Si 0.043 5.692 28.363", "Si 1.998 1.834 29.698", "Si 2.026 3.745 31.075", "Si 3.915 -0.079 32.466", "Si 5.793 5.730 18.789", "Si 5.796 7.653 20.151", "Si 7.724 3.794 21.512", "Si 7.728 5.718 22.872", "Si 1.950 1.860 24.243", "Si 1.952 3.786 25.601", "Si 3.886 7.620 26.953", "Si 3.888 1.846 28.302", "Si 5.790 5.688 29.698", "Si 5.788 -0.069 31.031", "Si 0.054 3.728 32.336", "Si 5.793 1.881 18.788", "Si 5.796 3.803 20.152", "Si 7.724 7.646 21.512", "Si 7.728 1.868 22.876", "Si 1.950 5.713 24.239", "Si 1.951 7.631 25.608", "Si 3.881 3.778 26.953", "Si 3.885 5.696 28.317", "Si 5.791 1.856 29.681", "Si 5.779 3.763 31.068", "Si 7.719 -0.085 32.354", "Si 3.935 5.725 33.879", "Si 5.909 1.757 35.221", "Si 5.945 3.701 36.552", "Si 3.905 1.796 33.913", "Si 5.963 5.641 35.153", "Si 6.651 7.531 36.405", "Si 0.053 5.656 33.641", "Si 1.876 1.767 35.156", "Si 1.840 3.850 36.284", "Si 5.828 6.908 38.523", "Si 7.728 1.830 33.715", "Si 1.891 5.838 35.080", "Si 1.398 7.627 36.597", "Si 3.742 3.927 37.563", "Er 5.670 3.957 39.456", "Er 2.939 6.735 39.090", "Pt 0.900 2.112 39.896", "Si 0.376 3.784 38.130", "Si 3.050 1.970 38.729", "Si 5.084 1.134 39.618", "Si 0.116 6.009 39.406", "Er 3.325 1.773 41.821", "Er 0.693 4.380 41.776", "Er 5.743 6.763 41.624", "Si 6.609 1.891 41.435", "Si 0.855 7.681 41.254", "Si 3.537 4.639 41.156", "Si 2.806 6.615 42.142", "Si 5.488 3.868 42.269", "Er 1.002 7.053 44.352", "Er 5.988 2.055 44.400", "Er 3.406 4.505 44.209", "Si 4.171 7.359 44.008", "Si 6.259 5.297 44.079", "Si 1.080 2.153 43.586", "Si 0.519 4.148 44.757", "Si 3.072 1.603 44.768", "Er 6.330 4.638 46.952", "Er 3.586 7.380 46.936", "Er 1.024 2.079 46.772", "Si 1.851 4.926 46.636", "Si 3.876 2.908 46.636", "Si 6.395 7.440 46.105", "Si 5.837 1.736 47.318", "Si 0.687 6.886 47.304", "Er 3.956 2.247 49.484", "Er 1.206 4.998 49.485", "Er 6.353 7.392 49.305", "Si 7.194 2.523 49.224", "Si 1.484 0.529 49.214", "Si 4.020 5.065 48.674", "Si 3.452 7.041 49.894", "Si 5.998 4.488 49.896", "Er 1.565 7.548 52.061", "Er 6.525 2.588 52.061", "Er 3.952 4.975 51.882", "Si 4.786 0.121 51.748", "Si 6.797 5.809 51.748", "Si 1.627 2.650 51.205", "Si 1.063 4.636 52.427", "Si 3.613 2.085 52.427"]}, "notes_on_the_results": {"warnings": ["At the interface r²SCAN puts Pt 0.80 eV lower in place of Si, so the main values aren't those of its lowest site.", "Inside Er₃Si₅, r²SCAN puts Pt 1.43 eV lower in place of Si, so the main value from there isn't counted from its lowest site.", "In r²SCAN Pt lies lower inside Er₃Si₅ than on any site that was found at the interface."]}, "run_times": ["r²SCAN relaxation in our DFT code, 25 runs (145 to 146 atoms): 129 to 374 s each on 16 vCPUs (AMD EPYC).", "search of the dopant's sites with the learned potential PET-MAD (145 atoms): 632 s on 16 vCPUs (AMD EPYC).", "r²SCAN single point in our DFT code, 16 runs (2 to 145 atoms): 3 to 548 s each on 16 vCPUs (AMD EPYC, Intel Xeon).", "r²SCAN single point in our DFT code, 4 runs (145 to 580 atoms): 306 to 1,975 s each on 32 vCPUs (AMD EPYC).", "HSE06 single point in our DFT code, 4 runs (145 atoms): 2,120 to 5,384 s each on 60 vCPUs (Intel Xeon).", "HSE06 single point in our DFT code (2 atoms): 7 s on 16 vCPUs (AMD EPYC).", "HSE06 single point in our DFT code (8 atoms): 93 s on 16 vCPUs (AMD EPYC).", "r²SCAN relaxation in our DFT code, 3 runs (580 atoms): 565 to 708 s each on 60 vCPUs (AMD EPYC, Intel Xeon).", "r²SCAN band edges of a bulk crystal in our DFT code, 2 runs (2 atoms): 5 s each on 16 vCPUs (AMD EPYC).", "HSE06 band edges of a bulk crystal in our DFT code (2 atoms): 7 s on 16 vCPUs (AMD EPYC)."]}